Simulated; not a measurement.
{"formula": "GdMoO5", "space_group": "P2_1/c", "property": "orbital make-up of the electronic states", "method": {"name": "r²SCAN, with Löwdin's projections of the states", "program": "our DFT code", "known_error": "In our tests on 61 crystals, our DFT code and VASP agreed within 0.05 eV on a centre and 1 point on a share nine times in ten, but another choice of orbitals often changes a share by 10 to 60% of itself, and typically moves a centre by 0.1 eV, or by 0.3 for an early metal's d and 0.7 for a metal's p."}, "notes": ["Our DFT code projects the states on free atoms' orbitals, made orthogonal by Löwdin's method, and our own script averages over energy, so counts and shares are approximate.", "A shell's centre is the mean energy of the middle 80% of its filled states, over all its element's atoms, and its marks are the means around their 10% and 90% points. Its count includes its share of the bonds, so a formally empty shell has one too.", "What a shell has below the lowest energy that is counted, as in the 2s bands of N, O and F, is left out, so its count can be short.", "r²SCAN puts Gd's filled 4f states about 3 eV too high, and its empty ones too low.", "Energies are from the valence-band top, and states are counted down to −12 eV. A shell may have gaps between its marks, so its centre is a mean and needn't be a level. Weight in a distant band can pull a mark far out, and the centre too.", "The shares of the highest filled and the lowest empty state are means over any states that are degenerate with them. Those within 0.3 eV can differ, since a flatter band nearby can outweigh that state.", "The rest of the states lies in shells that aren't named, such as most elements' outer s, or in no orbital, as between the atoms. Most metals' empty p shells aren't projected on, so their neighbours' counts and shares take in part of that weight.", "The d shell of Gd is wide enough to take in part of the neighbours' states, so its weight in the filled states can be too high.", "These states are calculated without spin–orbit coupling, which would split Gd 4f.", "The remaining notes are on the crystal's structure and ground state.", "The gap in r²SCAN is typically 20 to 30% too narrow, by our tests.", "r²SCAN can choose the wrong magnetic order, or give one to a crystal that really has none."], "caution": "The crystal's structure or ground state is in some doubt; see the notes after the results.", "structure": {"cell": {"a": 5.324, "b": 12.596, "c": 6.927, "beta": 116.42}, "sites": [["Gd", "4e", 0.1575, 0.0612, 0.2839], ["Mo", "4e", 0.4176, 0.1361, 0.8554], ["O", "4e", 0.0455, 0.5549, 0.9884], ["O", "4e", 0.2101, 0.0578, 0.9551], ["O", "4e", 0.2693, 0.6596, 0.419], ["O", "4e", 0.2722, 0.2389, 0.2659], ["O", "4e", 0.4845, 0.5771, 0.8392]], "relaxed_in": "r²SCAN", "starting_structure": "a calculated one from the Alexandria database"}, "values": {"filled_shells": {"Gd 5d": {"electrons_per_atom": 1.1, "centre_eV": -3.99, "lower_mark_eV": -5.7, "upper_mark_eV": -1.6}, "Gd 4f": {"electrons_per_atom": 7.1, "centre_eV": -3.2, "lower_mark_eV": -3.7, "upper_mark_eV": -2.6}, "Mo 4d": {"electrons_per_atom": 3.4, "centre_eV": -5.14, "lower_mark_eV": -5.8, "upper_mark_eV": -4.0}, "O 2p": {"electrons_per_atom": 4.7, "centre_eV": -3.42, "lower_mark_eV": -5.5, "upper_mark_eV": -1.5}}, "shares_within_0.3_eV_of_the_valence_band_top_percent": {"O 2p": 94, "Mo 4d": 2, "Gd 5d": 1, "Gd 4f": 1, "the rest": 2}, "shares_within_0.3_eV_of_the_conduction_band_bottom_percent": {"Mo 4d": 54, "O 2p": 30, "Gd 5d": 8, "Gd 4f": 3, "the rest": 5}, "shares_of_the_highest_filled_state_percent": {"O 2p": 95, "Gd 5d": 2, "Mo 4d": 1, "Gd 4f": 1, "the rest": 1}, "shares_of_the_lowest_empty_state_percent": {"Mo 4d": 55, "O 2p": 25, "Gd 5d": 14, "Gd 4f": 1, "the rest": 4}}, "ground_state": {"method": "r²SCAN", "program": "our DFT code", "energy_above_hull_meV_per_atom": 53, "magnetic_order": "antiferromagnetic", "kind_of_order_is_decided_in_this_method": false}, "notes_on_the_results": {"notes": ["The remaining notes are on the crystal's structure and ground state.", "The magnetic order is undecided, since the lowest states are too close to rank with confidence."]}, "run_times": {"this_property": ["Our DFT code, r²SCAN single point with density of states (28 atoms, 60 k-points, 495-point k-mesh for the density of states, spin-polarised): 4.4 min on 16 vCPUs (AMD EPYC)."]}}